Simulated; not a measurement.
{"material": "amorphous Sc₀.₉Zn₀.₁O₁.₄₅ on GaN", "family": "amorphous insulators on GaN and silicon carbide", "design": {"channel": "GaN", "host": "Sc", "guest": "Zn", "share": 0.1, "nitrogen": 0}, "what": "one cell of amorphous Sc₀.₉Zn₀.₁O₁.₄₅", "formula": "Sc40Zn4O64", "method": "Quenched from the melt with the learned potential PET-MAD, which also gave the vibrations, and relaxed with its cell in r²SCAN (our DFT code). The gap with vibrations is from one snapshot, so its difference from the gap at rest is noisy. A gap is at Γ. It passes over one filled level for every 20 anions, and up to as many empty ones that are spread over fewer than ten atoms. Our DFT code is version 0.2.0, and VASP is version 6.6.1, in our patched build r10. PET-MAD gives forces in two ways, as the gradient of its energy and by a quicker direct prediction, which needn't agree with it. This cell was quenched with the gradient, and the glasses in the method's own check against measurements with the direct forces. The optical permittivity is from r²SCAN in VASP.", "check_against_measurements": {"summary": "Barriers for holes were compared with 18 photoemission values from three groups, mostly of simple oxides on GaN. A change of insulator within one group's values was 0.63 eV off, against 1.03 eV for predicting no change, but among the metal oxides alone it was hardly better than predicting no change. Barriers for electrons failed the same check (1.6 eV off, no better than no change), and oxynitrides, the interface's own dipole and the other properties are unchecked.", "properties": {"barrier for holes": {"bar": "missed, with an error in a change of 0.63 eV, where 0.5 was allowed and predicting no change gives 1.03", "least_change_taken_as_resolved": "0.65 eV"}}, "failed": {"barrier for electrons": "an error in a change of 1.63 eV, against a bar of 0.50 and 1.60 for predicting no change"}}, "known_limit": "Against 12 measured cases on GaN and SiC, ten of this method's conduction edges were within about 0.8 eV, as often high as low. MgO's was about 3 eV too low, and that of an oxide of Al and Ti 1.5 eV too high. So a change in the barrier for electrons between insulators was no better than predicting none.", "caveats": ["By our own rule, a cell is partly crystallised if its cations' strongest Bragg peak is over half a perfect crystal's. Glassy ones have 0.15 to 0.4 of it, and some lie between.", "The hybrid's gaps of these glasses can miss those of real films by about 2 eV either way. Silica's is 9.9 eV against a measured 8.9 (Afanas'ev and Stesmans, 2000), and MgO's barriers on GaN are 2.3 eV for holes and 0.1 for electrons, against a measured 1.2 and 2.8 (Supardan and colleagues, 2019)."], "quench_ps": 14.4, "partly_crystallised": false, "density_g_cm3": 3.905, "optical_permittivity_zz": 4.29, "gap_ev": {"r2scan": 4.241, "hse06": 5.441, "dielectric_dependent_pbe0": 6.029, "dielectric_dependent_pbe0_with_vibrations": 5.645}, "cations": {"Sc": {"anions_around": 5.9, "median_bond_angstrom": 2.116}, "Zn": {"anions_around": 4.0, "median_bond_angstrom": 1.972}}, "largest_force_left_ev_angstrom": 0.024, "structure_from_learned_potential": {"lattice_angstrom": [[10.95, 0.0, 0.0], [0.0, 10.95, 0.0], [0.0, 0.0, 10.95]], "sites_fractional": [["Sc", 0.3846, 0.1366, 0.0661], ["O", 0.9576, 0.1253, 0.3288], ["O", 0.9064, 0.0402, 0.5783], ["Sc", 0.1693, 0.3534, 0.0325], ["Sc", 0.117, 0.8518, 0.8259], ["Sc", 0.6795, 0.7572, 0.9944], ["O", 0.5635, 0.1055, 0.0287], ["Sc", 0.4657, 0.7777, 0.264], ["Sc", 0.1018, 0.4924, 0.3312], ["O", 0.5377, 0.9337, 0.3585], ["Sc", 0.5479, 0.9525, 0.5449], ["O", 0.778, 0.8856, 0.9053], ["Zn", 0.8888, 0.5193, 0.156], ["Sc", 0.0597, 0.6725, 0.5675], ["Sc", 0.3827, 0.9164, 0.792], ["Sc", 0.5228, 0.4937, 0.4718], ["Sc", 0.4521, 0.404, 0.8717], ["Zn", 0.8634, 0.6579, 0.7945], ["Sc", 0.2466, 0.6125, 0.7932], ["O", 0.6958, 0.6431, 0.8546], ["O", 0.9746, 0.5218, 0.4973], ["O", 0.9825, 0.9705, 0.8424], ["O", 0.3857, 0.0387, 0.5249], ["Sc", 0.3271, 0.3131, 0.2992], ["O", 0.8969, 0.7494, 0.6378], ["O", 0.7391, 0.4641, 0.0795], ["Sc", 0.828, 0.4006, 0.9246], ["O", 0.7607, 0.0809, 0.7775], ["O", 0.6068, 0.6984, 0.165], ["O", 0.3119, 0.717, 0.1689], ["O", 0.1741, 0.0654, 0.4129], ["O", 0.6763, 0.846, 0.6438], ["O", 0.8213, 0.2425, 0.0087], ["O", 0.4287, 0.3003, 0.4937], ["Sc", 0.6281, 0.0136, 0.8854], ["O", 0.5112, 0.4061, 0.2999], ["O", 0.1302, 0.2456, 0.6454], ["O", 0.6296, 0.5961, 0.6024], ["O", 0.3513, 0.2924, 0.7351], ["Sc", 0.2844, 0.8652, 0.0561], ["O", 0.9846, 0.458, 0.0053], ["Zn", 0.6907, 0.4518, 0.6828], ["O", 0.3038, 0.0269, 0.944], ["Sc", 0.3538, 0.011, 0.3349], ["Sc", 0.9182, 0.8975, 0.0461], ["O", 0.7315, 0.9071, 0.1373], ["O", 0.8621, 0.7065, 0.0675], ["Sc", 0.4954, 0.209, 0.6524], ["O", 0.6309, 0.1313, 0.5403], ["Sc", 0.8355, 0.4382, 0.4195], ["O", 0.2837, 0.7828, 0.8819], ["O", 0.3711, 0.5242, 0.5652], ["Sc", 0.8567, 0.2145, 0.1871], ["O", 0.9104, 0.296, 0.5288], ["O", 0.5009, 0.0546, 0.7531], ["Sc", 0.6051, 0.0247, 0.1942], ["O", 0.432, 0.941, 0.1549], ["O", 0.8915, 0.2729, 0.7723], ["O", 0.0466, 0.6209, 0.2097], ["O", 0.5362, 0.8423, 0.8883], ["O", 0.9635, 0.8691, 0.2427], ["O", 0.4444, 0.1651, 0.2655], ["Sc", 0.8392, 0.9221, 0.7224], ["O", 0.3331, 0.2846, 0.9661], ["O", 0.2108, 0.5324, 0.9618], ["O", 0.4368, 0.8127, 0.6389], ["O", 0.702, 0.1708, 0.2662], ["O", 0.6764, 0.3746, 0.4941], ["Sc", 0.1375, 0.7773, 0.2938], ["Sc", 0.0632, 0.1991, 0.4775], ["Sc", 0.5942, 0.511, 0.1681], ["Sc", 0.9261, 0.9517, 0.4111], ["O", 0.7697, 0.6034, 0.3542], ["O", 0.4767, 0.4834, 0.0395], ["Sc", 0.2684, 0.3742, 0.5897], ["Sc", 0.5567, 0.702, 0.7453], ["O", 0.9621, 0.0764, 0.0855], ["Sc", 0.7516, 0.7179, 0.5261], ["O", 0.8516, 0.4891, 0.7467], ["Sc", 0.2198, 0.9395, 0.5465], ["O", 0.9282, 0.3809, 0.2693], ["O", 0.7761, 0.8513, 0.4061], ["O", 0.4834, 0.6568, 0.3965], ["Sc", 0.5823, 0.2413, 0.3872], ["Sc", 0.0953, 0.0725, 0.2148], ["O", 0.4261, 0.5711, 0.8006], ["Sc", 0.9939, 0.3913, 0.669], ["O", 0.3059, 0.8391, 0.4], ["O", 0.2177, 0.9926, 0.7241], ["Zn", 0.3296, 0.5604, 0.0967], ["O", 0.0938, 0.8271, 0.0183], ["O", 0.181, 0.3387, 0.4191], ["O", 0.593, 0.3335, 0.765], ["O", 0.0631, 0.8393, 0.4654], ["Sc", 0.2286, 0.1692, 0.8095], ["O", 0.1477, 0.4993, 0.679], ["O", 0.0375, 0.682, 0.8331], ["O", 0.1801, 0.6313, 0.4198], ["Sc", 0.0538, 0.6376, 0.0143], ["Sc", 0.798, 0.1814, 0.6268], ["Sc", 0.9311, 0.1442, 0.8979], ["O", 0.2204, 0.2025, 0.1709], ["O", 0.2358, 0.4411, 0.2014], ["O", 0.2073, 0.9367, 0.2102], ["Sc", 0.7941, 0.761, 0.2454], ["O", 0.2022, 0.7526, 0.6516], ["O", 0.0972, 0.2301, 0.9142], ["Sc", 0.3403, 0.6943, 0.5131]]}, "structure_after_r2scan": {"lattice_angstrom": [[11.022, -0.171, -0.116], [-0.171, 11.038, -0.182], [-0.116, -0.182, 10.784]], "sites_fractional": [["Sc", 0.3922, 0.1408, 0.0689], ["O", 0.9589, 0.1215, 0.3282], ["O", 0.9048, 0.0384, 0.5769], ["Sc", 0.1794, 0.3494, 0.0363], ["Sc", 0.1181, 0.8488, 0.8258], ["Sc", 0.6776, 0.762, 0.9918], ["O", 0.5666, 0.1016, 0.0344], ["Sc", 0.4686, 0.7789, 0.2656], ["Sc", 0.1006, 0.4912, 0.3315], ["O", 0.5402, 0.9369, 0.3652], ["Sc", 0.5468, 0.9575, 0.5541], ["O", 0.7787, 0.8893, 0.9035], ["Zn", 0.8865, 0.5077, 0.1526], ["Sc", 0.0541, 0.6805, 0.5636], ["Sc", 0.3851, 0.9184, 0.7967], ["Sc", 0.5168, 0.4959, 0.4694], ["Sc", 0.4551, 0.4108, 0.8761], ["Zn", 0.8593, 0.6548, 0.7915], ["Sc", 0.245, 0.6119, 0.7976], ["O", 0.6914, 0.6486, 0.8473], ["O", 0.9766, 0.5215, 0.4961], ["O", 0.9862, 0.9666, 0.8414], ["O", 0.3874, 0.0449, 0.5304], ["Sc", 0.3256, 0.3142, 0.3051], ["O", 0.8896, 0.748, 0.634], ["O", 0.7309, 0.4603, 0.0762], ["Sc", 0.8147, 0.3894, 0.9181], ["O", 0.767, 0.0794, 0.7771], ["O", 0.6113, 0.7047, 0.1661], ["O", 0.307, 0.7213, 0.1731], ["O", 0.1749, 0.0683, 0.4139], ["O", 0.674, 0.8477, 0.6381], ["O", 0.8199, 0.2349, 0.008], ["O", 0.4286, 0.3022, 0.4958], ["Sc", 0.6355, 0.0158, 0.8873], ["O", 0.5092, 0.4046, 0.2974], ["O", 0.1311, 0.2412, 0.6499], ["O", 0.6241, 0.5973, 0.6006], ["O", 0.3543, 0.2909, 0.7392], ["Sc", 0.2862, 0.8661, 0.0584], ["O", 0.9718, 0.4588, 0.9954], ["Zn", 0.6859, 0.452, 0.6751], ["O", 0.3076, 0.0262, 0.9482], ["Sc", 0.3574, 0.0107, 0.3369], ["Sc", 0.9223, 0.8954, 0.0416], ["O", 0.7368, 0.9088, 0.138], ["O", 0.8603, 0.7088, 0.0563], ["Sc", 0.4932, 0.2084, 0.6544], ["O", 0.63, 0.1388, 0.5439], ["Sc", 0.8365, 0.4344, 0.4177], ["O", 0.2856, 0.7843, 0.8825], ["O", 0.362, 0.525, 0.5518], ["Sc", 0.8585, 0.2064, 0.1879], ["O", 0.9104, 0.2956, 0.5287], ["O", 0.5078, 0.0534, 0.7526], ["Sc", 0.6103, 0.0195, 0.1982], ["O", 0.4359, 0.9372, 0.1589], ["O", 0.8964, 0.2719, 0.7756], ["O", 0.0402, 0.6165, 0.2072], ["O", 0.5383, 0.8455, 0.8878], ["O", 0.9693, 0.8672, 0.2383], ["O", 0.4409, 0.1651, 0.2678], ["Sc", 0.8403, 0.9205, 0.7199], ["O", 0.3403, 0.2879, 0.9731], ["O", 0.2064, 0.5321, 0.9651], ["O", 0.4345, 0.8155, 0.6396], ["O", 0.7034, 0.1722, 0.2717], ["O", 0.6752, 0.3815, 0.4932], ["Sc", 0.1377, 0.7783, 0.2895], ["Sc", 0.0625, 0.2003, 0.4788], ["Sc", 0.5989, 0.5168, 0.1755], ["Sc", 0.9289, 0.9501, 0.4078], ["O", 0.7653, 0.5929, 0.3423], ["O", 0.4748, 0.4984, 0.0443], ["Sc", 0.2693, 0.3733, 0.5952], ["Sc", 0.5511, 0.7024, 0.7425], ["O", 0.9655, 0.076, 0.0842], ["Sc", 0.7415, 0.7188, 0.5205], ["O", 0.8466, 0.4851, 0.744], ["Sc", 0.2207, 0.9435, 0.545], ["O", 0.9292, 0.3751, 0.2666], ["O", 0.7815, 0.8438, 0.3995], ["O", 0.4843, 0.6592, 0.396], ["Sc", 0.5815, 0.2442, 0.3876], ["Sc", 0.1003, 0.0742, 0.2165], ["O", 0.4219, 0.5703, 0.7966], ["Sc", 0.993, 0.3934, 0.6758], ["O", 0.3055, 0.8414, 0.4018], ["O", 0.2197, 0.9905, 0.7263], ["Zn", 0.3271, 0.5637, 0.103], ["O", 0.0951, 0.8233, 0.0174], ["O", 0.1777, 0.3393, 0.4218], ["O", 0.5965, 0.3397, 0.7749], ["O", 0.0636, 0.843, 0.4667], ["Sc", 0.2278, 0.1677, 0.8071], ["O", 0.1529, 0.49, 0.6844], ["O", 0.0366, 0.6781, 0.8244], ["O", 0.1738, 0.6383, 0.417], ["Sc", 0.0459, 0.632, 0.0097], ["Sc", 0.8017, 0.1778, 0.6265], ["Sc", 0.9342, 0.1419, 0.8994], ["O", 0.2208, 0.2071, 0.1708], ["O", 0.2381, 0.4438, 0.2081], ["O", 0.2109, 0.9416, 0.2112], ["Sc", 0.798, 0.7539, 0.2374], ["O", 0.2015, 0.7497, 0.6517], ["O", 0.102, 0.2267, 0.9169], ["Sc", 0.3356, 0.6958, 0.5112]]}, "run_times": ["r²SCAN and HSE06 on the channel's crystal in our DFT code (4 atoms): 11 s on 16 vCPUs (Intel Xeon).", "melt and quench of the insulator on the channel with PET-MAD, 10 runs (292 atoms): 630 to 2,681 s each on 16 vCPUs (AMD EPYC, Intel Xeon).", "r²SCAN relaxation of the stack in our DFT code, 10 runs (382 atoms): 422 to 757 s each on 16 vCPUs (AMD EPYC, Intel Xeon).", "melt, quench and vibrations of the glass with PET-MAD, on its energy's gradient, 6 runs (108 atoms): 2,782 to 4,669 s each on 4 vCPUs (AMD EPYC).", "r²SCAN relaxation of the glass in our DFT code, 6 runs (108 atoms): 130 to 294 s each on 16 vCPUs (AMD EPYC, Intel Xeon).", "levels of the glass in our DFT code, once with HSE06 and twice with dielectric-dependent PBE0, 6 runs (108 atoms): 276 to 999 s each on 16 vCPUs (AMD EPYC, Intel Xeon)."]}